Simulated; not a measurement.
{"formula": "SrAg2PdCl6", "space_group": "P1", "property": "spin–orbit splittings at the band edges", "method": {"name": "r²SCAN with spin–orbit coupling", "program": "dft", "known_error": "In our tests on 11 semiconductors with no atom heavier than tellurium, r²SCAN's split-off energies were typically 5% under the measured ones (in Carrier and Wei, arXiv:cond-mat/0403409), while its gaps are usually too narrow, and its spin splittings have had only one test against measurement (Sakano et al., arXiv:1205.3005)."}, "notes": ["The bands, and so the gap, were made self-consistent with spin–orbit coupling, with no atom moved.", "Coordinates of k are in the reciprocal axes of the conventional cell.", "The remaining notes are on the crystal's structure and ground state.", "r²SCAN+rVV10 puts Cu's and Ag's filled d levels too high, so such a compound's gap is typically 1 to 2 eV too narrow, and can close."], "caution": "The crystal's structure or ground state is in some doubt; see the notes after the results.", "structure": {"cell": {"a": 4.67, "b": 6.613, "c": 8.824, "alpha": 67.1, "beta": 77.3, "gamma": 98.27}, "sites": [["Ag", "1a", 0, 0, 0], ["Ag", "1a", 0.3661, 0.4605, -0.0052], ["Sr", "1a", 0.7007, 0.3544, 0.4811], ["Pd", "1a", 0.1994, 0.8515, 0.4735], ["Cl", "1a", -0.0261, 0.0766, 0.2867], ["Cl", "1a", 0.3063, 0.6575, 0.3097], ["Cl", "1a", 0.0969, 0.048, 0.6368], ["Cl", "1a", 0.4224, 0.626, 0.6589], ["Cl", "1a", 0.5876, 0.1662, 0.881], ["Cl", "1a", 0.8503, 0.5656, 0.0725]], "relaxed_in": "r²SCAN+rVV10", "starting_structure": "a calculated one from the Alexandria database"}, "values": {"r²SCAN_gap_without_the_coupling_eV": 1.43, "r²SCAN_gap_with_the_coupling_eV": 1.36, "valence_top_at": "near k = (0.08, 0.25, 0.58)", "conduction_bottom_at": "near k = (−0.06, 0.38, 0.56)", "valence_spin_splitting_meV": 130, "conduction_spin_splitting_meV": 3}, "ground_state": {"method": "r²SCAN+rVV10", "program": "dft", "energy_above_hull_meV_per_atom": 59, "magnetic_order": "none"}, "notes_on_the_results": {"notes": ["Without the coupling, neither edge is a threefold level that lies clear of the other bands, so no split-off energy is given.", "Spins at the valence edge: the band's two branches lie 130 meV apart, with their spins roughly along [2 2 −3]. The edge is a valley away from the k-points at which time reversal makes them meet, so it has no linear coefficient. Of such points the band comes nearest to the edge at the zone-boundary point k = (0, 0.5, 0), 74 meV lower, near which its branches part by 2αk, with α of 0.44 eV Å roughly along [3 −2 0] and next to nothing across it.", "Spins at the conduction edge: the band's two branches lie 2.5 meV apart. The edge is a valley away from the k-points at which time reversal makes them meet, so it has no linear coefficient.", "The remaining notes are on the crystal's structure and ground state.", "The crystal's relaxation moved far from the starting structure."]}, "run_times": {"this_property": ["r²SCAN single point (10 atoms, 45 k-points): 24 s on 4 vCPUs (Intel Xeon).", "r²SCAN single point (10 atoms, 160 k-points): 27 s on 16 vCPUs (Intel Xeon).", "r²SCAN single point with band energies (10 atoms, 45 k-points, bands at 186 k-points): 45 s on 16 vCPUs (Intel Xeon).", "r²SCAN single point with band energies, 2 runs (10 atoms, 45 k-points): 26 s (bands at 15 k-points) and 28 s (bands at 23 k-points) on 4 vCPUs (Intel Xeon).", "r²SCAN+SOC single point with band energies (10 atoms, 45 k-points, with a search for the band edges over many further k-points): 83 s on 16 vCPUs (Intel Xeon).", "Together these used 47 vCPU-minutes."]}}